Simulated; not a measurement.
{"step": "NH3* + F* → NH2* + HF*", "face": "RhAl(110)", "about": "Part of a network of reactions for the thermal atomic layer deposition of RhAl on itself. The slab was cut from the crystal at rev-vdW-DF2's lattice (a = 2.990 Å), and is 6.4 Å thick, with its lowest 50% of atoms held and Al and Rh outermost. In rev-vdW-DF2 it had the lowest surface energy of 8 endings of 5 low-index faces that aren't polar, each in its smallest cell, at chemical potentials midway between those of the film's equilibria with its two neighbouring solids. In rev-vdW-DF2's tests of this slab with Cl, CO and an adatom, a finer k-mesh than the energies' moved an energy of adsorption by up to 0.04 eV (2.3%), a wider cell (where the site was the same) by 0.009 eV (0.5%), and more held layers by 0.06 eV (3.7%), where the percentages are of those energies' mean size.", "method": "Plane-wave PAW DFT in our DFT code. rev-vdW-DF2 made the structures and vibrations, from starts that learned potentials proposed, and r²SCAN+rVV10, optB88-vdW and RPBE are single points on those structures. optB88-vdW is close kin to rev-vdW-DF2, so their agreement shows little, and RPBE has no dispersion, so it binds large fragments too weakly. A star marks what is adsorbed. Each fragment is alone in its cell on a clean face, where a film that grows is crowded and rough. Energies are electronic, with no zero-point energy unless they say so. The slab is Al32Rh32, with its lowest 32 atoms held, in a cell of 1.01 nm² by 22.5 Å, with a dipole correction. Its k-mesh is 2×2 shifted for structures and 3×3 for energies, which are extrapolated from a Gaussian smearing of 0.2 eV. Each energy had a search for lower electronic states. rev-vdW-DF2's also tested for a magnet, and the other methods have spin only where it found one. Wavenumbers are with the slab held still, so by the reduced mass the stretch of a bond to one of its atoms is too low, by up to about half where that atom is much the lighter. Reactants and products are each at their lowest found, and apart, from runs that aren't among those timed here. Atoms count as bonded within 1.22 times the sum of their covalent radii plus 0.1 Å, and hollows of different stacking aren't told apart.", "search": "The learned potential PET-MAD began 18 scans and 40 guesses with the bonds half made, and refined the lowest, which it also tried at 24 other places. Another learned potential climbed from 32 copies of the lowest tops. DFT tried 4 of the lowest paths, and a lower one may exist. Moves between sites and conformers are taken to be faster than the step. One calculator jumped between all these structures, which is the likely cause of any warning on its trajectory's energy.", "known_errors": ["Against 15 barriers of small molecules on Ru, Rh, Ir and NiAl, derived from measurements (three are those of functionals that match molecular beams, one of them RPBE), the mean absolute error was 0.41 eV (46% of the mean size) in rev-vdW-DF2, 0.50 (55%) in r²SCAN+rVV10, 0.35 (39%) in optB88-vdW and 0.16 (18%) in RPBE. On average rev-vdW-DF2 put the 7 from the gas 0.56 eV (77%) too low, the 5 splittings on the surface 0.29 eV (31%) too low and the 3 recombinations 0.28 eV (22%) too high. In rev-vdW-DF2, 29 differences between them of over 0.2 eV (0.87 on average) were 58% off, and 86% had the right sign. So rev-vdW-DF2 missed our pass mark (0.2 eV and 25%, with differences under 50% off and 85% right in sign). RPBE met it. Trends between faces are barely tested. No measured case had a halogen, a precursor or a large ligand, or was on Mo or a silicide.", "A random 162 steps were searched again on PET-MAD alone, about three times as hard and from another seed. In rev-vdW-DF2 its top was over 0.1 eV lower (about 14% of a typical barrier) in 24, and that much higher in 11. Only 10 of the lower ones were converged saddles that lead to the products, and those were at most 0.5 eV lower.", "As a test of the program alone, VASP made r²SCAN+rVV10 single points on the same structures for 1099 steps of smaller fragments without spin. Its barriers differed from our DFT code's by a mean 0.004 eV (0.6% of their mean size), and by at most 0.03."], "outcome": "The top is a saddle that was converged on DFT's forces, with a negative curvature along its mode. DFT relaxations from its two sides gave the structures before and after it. Those could stop at 0.05 eV/Å, so either may be a shelf and no true minimum.", "top_above_the_reactants_eV": {"rev-vdW-DF2": 1.06, "r²SCAN+rVV10": 1.12, "optB88-vdW": 1.1, "RPBE": 1.18, "range": "0.12 eV, 11% of their mean size (0.06 eV without RPBE)"}, "reaction_energy_eV": {"rev-vdW-DF2": 0.96, "r²SCAN+rVV10": 1.05, "optB88-vdW": 1.01, "RPBE": 0.95, "range": "0.10 eV, 10% of their mean size (0.09 eV without RPBE)", "signs": "agree"}, "rates": {"about": "By transition-state theory, at kT/h over the highest in free energy of the top and the two sides, with no tunnelling, diffusion or count of equivalent paths. Where two fragments meet, a constant is per site, and is to be multiplied by both coverages. The adsorbate's atoms vibrate harmonically on a rigid slab, with imaginary modes and those under 50 cm⁻¹ raised to that, which understates the entropy of what is loosely bound.", "°C": [200, 300, 400], "forward": {"rev-vdW-DF2_zero_point_change_to_the_top_eV": -0.09, "rev-vdW-DF2_prefactor_over_the_top_at_300_°C_per_s": "2.1e+11", "log10_rate_constant_per_s": {"rev-vdW-DF2": [1.0, 2.8, 4.1], "r²SCAN+rVV10": [0.4, 2.3, 3.6], "optB88-vdW": [0.5, 2.4, 3.7], "RPBE": [-0.3, 1.7, 3.1], "range": [1.3, 1.1, 1.0], "range_without_RPBE": [0.6, 0.5, 0.5]}}, "backward": {"rev-vdW-DF2_zero_point_change_to_the_top_eV": 0.01, "rev-vdW-DF2_prefactor_over_the_top_at_300_°C_per_s": "2.7e+11", "log10_rate_constant_per_s": {"rev-vdW-DF2": [10.4, 10.5, 10.6], "r²SCAN+rVV10": [10.7, 10.8, 10.9], "optB88-vdW": [10.5, 10.6, 10.7], "RPBE": [8.9, 9.3, 9.6], "range": [1.8, 1.5, 1.3], "range_without_RPBE": [0.3, 0.3, 0.3]}}}, "in_rev-vdW-DF2": {"apart": {"NH3*": "N to 1 Rh", "F*": "F to 1 Al", "HF*": "no bond to the slab", "NH2*": "N to 1 Al and 1 Rh"}, "along_the_path": {"before": {"eV_against_the_top_on_the_structures_mesh": -1.3, "parting_N1–H4_Å": 1.04, "forming_H4–F5_Å": 2.09, "bonded": "N to 1 Al; F to 1 Al"}, "top": {"eV_against_the_top_on_the_structures_mesh": 0.0, "parting_N1–H4_Å": 1.83, "forming_H4–F5_Å": 0.99, "bonded": "N to 1 Al and 1 Rh; F to 1 Al"}, "after": {"eV_against_the_top_on_the_structures_mesh": -0.18, "parting_N1–H4_Å": 3.2, "forming_H4–F5_Å": 0.96, "bonded": "N to 1 Al and 1 Rh"}}, "at_the_top": {"bonds_to_the_slab_Å": {"N1–Al(s)": [1.96], "N1–Rh(s)": [2.36], "F5–Al(s)": [2.23]}, "own_bonds_Å": {"N1–H2": 1.03, "N1–H3": 1.02, "H4–F5": 0.99}, "bader_charge_e": -0.8, "bader_charges_e": {"N1": -1.38, "H2": 0.36, "H3": 0.36, "H4": 0.66, "F5": -0.8}, "work_function_eV": {"clean": 5.05, "with_it": 4.65}, "d_band_centre_of_the_bonded_atoms_when_clean_eV": -1.61, "largest_move_of_a_slab_atom_Å": 0.15, "wavenumbers_cm-1": "65i 109 123 160 251 357 504 582 664 875 962 1493 2770 3312 3412", "structure_Å": "N1 0.00 0.00 1.69; H2 0.31 0.78 2.28; H3 -0.09 -0.82 2.30; H4 -1.48 1.03 2.03; F5 -2.02 1.83 2.25; Al(s) 1.17 -0.20 0.14; Rh(s) -1.47 -0.06 -0.15; Al(s) -2.36 2.34 0.11"}}, "notes_on_the_results": {"doubts": ["The minimum just before the top, with the reactants side by side, lies 0.22 eV below them apart, so the barrier from there is that much higher."]}, "run_times": ["a search for a fragment's poses with the learned potential PET-MAD (68 atoms): 73 s on 16 vCPUs (AMD EPYC).", "a search for a step's saddles with the learned potential PET-MAD (69 atoms): 650 s on 16 vCPUs (AMD EPYC).", "rev-vdW-DF2 search for a saddle and its ends in our DFT code, with the learned potential PET-MAD choosing the steps, 2 runs (69 atoms): 406 to 2,978 s each on 16 vCPUs (AMD EPYC, Intel Xeon).", "rev-vdW-DF2 relaxation of a slab in our DFT code (64 atoms): 21 s on 16 vCPUs (AMD EPYC).", "rev-vdW-DF2 single point on a slab in our DFT code, with a search for lower electronic states, 3 runs (64 to 69 atoms): 12 to 139 s each on 16 vCPUs (AMD EPYC).", "r²SCAN+rVV10 single point on a slab in our DFT code, with a search for lower electronic states, 2 runs (64 to 69 atoms): 55 to 73 s each on 16 vCPUs (AMD EPYC).", "optB88-vdW single point on a slab in our DFT code, with a search for lower electronic states, 2 runs (64 to 69 atoms): 19 to 50 s each on 16 vCPUs (AMD EPYC, Intel Xeon).", "RPBE single point on a slab in our DFT code, with a search for lower electronic states, 2 runs (64 to 69 atoms): 16 to 30 s each on 16 vCPUs (AMD EPYC, Intel Xeon).", "searches for saddles and their ends with a learned potential, and not DFT (69 atoms): 37 s on one shared H100.", "rev-vdW-DF2 force constants of an adsorbate by finite differences in our DFT code (69 atoms): 746 s on 16 vCPUs (Intel Xeon)."]}